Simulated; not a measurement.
{"formula": "K2LaReO6", "space_group": "Fm-3m", "property": "electric field gradients and quadrupole couplings", "method": {"name": "r²SCAN", "program": "dft", "known_error": "In our tests on 74 crystals, 83 quadrupole couplings of various elements lay typically 10% from the measured ones, and within 25% four times in five, though small ones can be far off."}, "notes": ["The gradients are for atoms at rest. Vzz is the tensor's principal value of largest size. A coupling is the size of eQVzz/h, for the isotope's tabulated quadrupole moment Q (Stone, IAEA, INDC(NDS)-0833, 2021).", "Spin–orbit coupling is left out, which can move the gradients at and beside Re. In our tests it moved some heavy elements' by next to nothing, and Bi's in Bi₂Se₃ by over half.", "The remaining notes are on the crystal's structure and ground state.", "The gap in r²SCAN is typically 20 to 30% too narrow, by our tests."], "values": {"sites": {"K": {"Vzz_1e21_V_per_m2": 0.0}, "La": {"Vzz_1e21_V_per_m2": 0.0}, "Re": {"Vzz_1e21_V_per_m2": 0.0}, "O": {"Vzz_1e21_V_per_m2": 1.24, "asymmetry": 0.0, "Vzz_axis": "along ⟨100⟩ (towards a neighbouring Re)", "isotope": "17O", "quadrupole_coupling_size_MHz": 0.768, "highest_NQR_line_MHz": 0.23}}}, "structure": {"cell": {"a": 8.524}, "sites": [["K", "8c", 0.25, 0.25, 0.25], ["La", "4a", 0, 0, 0], ["Re", "4b", 0.5, 0.5, 0.5], ["O", "24e", 0.28, 0, 0]], "relaxed_in": "r²SCAN", "starting_structure": "a calculated one from the Alexandria database"}, "ground_state": {"method": "r²SCAN", "program": "dft", "energy_above_hull_meV_per_atom": 35, "magnetic_order": "none"}, "notes_on_the_results": {"notes": ["Among the atoms of O, Vzz lies along 3 different directions.", "By Löwdin's projections, O's p orbital along the axis of Vzz holds 1.60 electrons, and the two across it 1.67 each on average. These counts move charge from anions to cations, so they compare only between sites with like neighbours, and to about 0.03 electron. In our tests an imbalance of under 0.2 electron followed the gradient poorly."]}, "run_times": {"this_property": ["r²SCAN single point with electric field gradients (10 atoms, 6×6×6 k-mesh): 7 s on 4 vCPUs (Intel Xeon).", "r²SCAN single point (10 atoms, 6×6×6 k-mesh): 7 s on 4 vCPUs (Intel Xeon).", "Together these used 56 vCPU-seconds."]}}